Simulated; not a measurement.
{"formula": "CuNb2O6", "space_group": "C2/m", "property": "phonon spectrum", "method": {"name": "harmonic phonons by finite displacements in r²SCAN", "program": "Our DFT code for the forces and phonopy 4.13 for the interpolation, with our own scripts for the force constants and sums", "known_error": "In our tests of r²SCAN, 11 of 136 crystals with a measured structure had an imaginary mode, and in 7 crystals whose lowest mode was at 20i to 73i cm⁻¹, VASP's lay within 9 cm⁻¹ of it."}, "notes": ["The force constants are from frozen waves at 6 distinct wavevectors, on a superlattice that is at least 7 Å across.", "The LO–TO splitting is from Born charges and ε∞ found by perturbation theory in our DFT code with PBEsol+U, on the crystal as relaxed in PBEsol+U, with a U of 7 eV on Cu, so the longitudinal modes and the highest frequency are less sure than the rest.", "The optical frequencies at Γ are without the shift of the longitudinal modes.", "The zone's boundary is listed only where a wave doubles the cell.", "The dispersion's lines are in the reciprocal axes of the conventional cell, and run from Γ up to the wave that doubles the primitive cell. A point with * is interpolated, which is least sure for the lowest branches, and can make a real mode imaginary. At ζ = 0 the longitudinal modes have their shift for that direction. On a superlattice under 10 Å across, a low mode with * can be off by half or more, as one was in our test of HfVGe.", "A negative frequency is an imaginary one.", "Wavevectors q are in the reciprocal axes of the conventional cell.", "The remaining notes are on the crystal's structure and ground state.", "r²SCAN can choose the wrong magnetic order, or give one to a crystal that really has none."], "caution": "Some of these results are doubtful; see the notes after them.", "values": {"has_imaginary_modes": true, "most_imaginary_frequency_cm-1": -119, "most_imaginary_at": "q = (1, 0, 0)", "highest_frequency_cm-1": 890, "optical_frequencies_at_gamma_cm-1": [23, 28, 126, 165, 165, 190, 195, 213, 226, 268, 281, 311, 316, 326, 450, 455, 475, 502, 538, 689, 695, 729, 806, 867], "highest_longitudinal_frequency_at_gamma_cm-1": 887, "frequencies_at_zone_boundary_cm-1": {"q = (1, 0, 0)": [-119, -13, 75, 106, 114, 135, 154, 157, 185, 210, 219, 233, 261, 285, 308, 310, 345, 462, 465, 483, 503, 536, 689, 721, 776, 843, 890], "q = (1, 0, 1/2)": [-111, -6, 72, 73, 125, 142, 157, 162, 199, 203, 223, 265, 275, 279, 291, 314, 322, 390, 496, 502, 511, 536, 689, 736, 815, 828, 853], "q = (1/2, 1/2, 1/2)": [-77, 67, 97, 133, 146, 162, 177, 186, 219, 232, 240, 264, 294, 329, 345, 370, 373, 406, 416, 432, 502, 682, 709, 712, 763, 859, 879], "q = (0, 0, 1/2)": [-69, -23, 93, 95, 104, 134, 146, 151, 172, 196, 233, 277, 284, 285, 295, 295, 300, 413, 490, 512, 538, 559, 689, 705, 725, 868, 880], "q = (1/2, 1/2, 0)": [-66, 53, 125, 142, 146, 149, 155, 164, 209, 242, 250, 267, 307, 332, 334, 360, 403, 407, 412, 458, 461, 676, 684, 751, 765, 867, 867]}, "dispersion_cm-1": {"(ζ, 0, 0)": {"ζ = 0": [0, 0, 0, 23, 28, 145, 165, 165, 190, 199, 226, 259, 268, 281, 311, 316, 359, 450, 465, 481, 502, 538, 689, 729, 783, 867, 876], "ζ = 1/2*": [-101, 8, 58, 103, 104, 123, 159, 161, 202, 203, 217, 233, 265, 281, 311, 326, 345, 453, 468, 475, 504, 537, 689, 723, 786, 853, 883], "ζ = 1": [-119, -13, 75, 106, 114, 135, 154, 157, 185, 210, 219, 233, 261, 285, 308, 310, 345, 462, 465, 483, 503, 536, 689, 721, 776, 843, 890]}, "(0, ζ, 0)": {"ζ = 0": [0, 0, 0, 28, 55, 126, 165, 165, 195, 213, 226, 255, 268, 281, 316, 323, 326, 450, 455, 475, 502, 689, 695, 729, 795, 806, 867], "ζ = 1/2*": [-69, 59, 109, 129, 140, 146, 163, 177, 202, 247, 254, 284, 284, 333, 349, 350, 403, 407, 416, 459, 463, 672, 696, 738, 767, 860, 877], "ζ = 1": [-119, -13, 75, 106, 114, 135, 154, 157, 185, 210, 219, 233, 261, 285, 308, 310, 345, 462, 465, 483, 503, 536, 689, 721, 776, 843, 890]}, "(0, 0, ζ)": {"ζ = 0": [0, 0, 0, 23, 28, 138, 165, 165, 190, 195, 217, 226, 268, 281, 311, 316, 326, 450, 456, 502, 538, 569, 689, 697, 729, 867, 880], "ζ = 1/4*": [-64, 4, 45, 72, 100, 128, 160, 160, 183, 193, 213, 258, 271, 282, 305, 309, 318, 425, 481, 504, 538, 565, 689, 700, 728, 869, 878], "ζ = 1/2": [-69, -23, 93, 95, 104, 134, 146, 151, 172, 196, 233, 277, 284, 285, 295, 295, 300, 413, 490, 512, 538, 559, 689, 705, 725, 868, 880]}}, "density_of_states": {"bin_width_cm-1": 50, "percent_of_modes": [2, 4, 10, 11, 9, 10, 10, 4, 6, 6, 2, 1, 1, 5, 5, 3, 2, 6], "percent_imaginary": 4.1}, "mean_frequency_cm-1": null, "zero_point_energy_meV_per_atom": null, "vibrational_entropy_J_per_K_mol_atoms": null, "isochoric_heat_capacity_J_per_K_mol_atoms": null}, "structure": {"cell": {"a": 9.784, "b": 3.781, "c": 6.401, "beta": 113.32}, "sites": [["Cu", "2a", 0, 0, 0], ["Nb", "4i", 0.1846, 0, 0.6535], ["O", "4i", 0.0129, 0, 0.7147], ["O", "4i", 0.3044, 0, 0.4291], ["O", "4i", 0.3456, 0, 0.9144]], "relaxed_in": "r²SCAN", "starting_structure": "a calculated one from the Open Quantum Materials Database"}, "ground_state": {"method": "r²SCAN", "program": "our DFT code", "energy_above_hull_meV_per_atom": 53, "magnetic_order": "antiferromagnetic"}, "notes_on_the_results": {"notes": ["There are imaginary modes at 5 of the 6 wavevectors that were calculated. The lowest calculated mode is 119i cm⁻¹ at the zone-boundary point q = (1, 0, 0). It has 86% of its kinetic energy on O and 14% on Nb, and moves the atoms mostly along b. O moves furthest. So the crystal would distort at 0 K, unless zero-point motion prevents it. Heat can make such a structure stable, which harmonic phonons can't show.", "The sums over the modes don't count as values, since they need every mode to be real. With every imaginary mode, which is 4.1% of all, taken as a real one of the same size, the sums over the zone give a mean frequency of 364 cm⁻¹, a zero-point energy of 67.7 meV per atom, and at 298 K an entropy of 21.5 and a heat capacity of 18.9 J/(K·mol of atoms).", "The forces are those of its calculated antiferromagnetic order at 0 K.", "The remaining notes are on the crystal's structure and ground state.", "Another structure of this formula, a measured one (COD 1006090) in space group P2_1/c, lies 50 meV per atom below the crystal.", "Without a U, the gap in r²SCAN of a compound with moments on an open d shell can be several times too narrow."]}, "run_times": {"this_property": ["Our DFT code, r²SCAN single point, 81 runs (spin-polarised): from 10 s (18 atoms, 120 k-points) to 50 s (36 atoms, 60 k-points) on 16 vCPUs (AMD EPYC), summing to 38 min.", "Our DFT code, PBEsol+U single point, 4 runs (18 atoms, spin-polarised): from 7 s (25 k-points, light settings) to 13 s (48 k-points) on 4 vCPUs (AMD EPYC), summing to 39 s.", "Our DFT code, PBEsol+U single point (18 atoms, 200 k-points, spin-polarised): 11 s on 16 vCPUs (AMD EPYC).", "Our DFT code, PBEsol+U search for the lowest filling of the orbitals, 2 runs (18 atoms, 15 k-points, spin-polarised, light settings): 5 to 31 s each on 4 vCPUs (AMD EPYC).", "Our DFT code, PBEsol+U relaxation (18 atoms, 48 k-points, spin-polarised, 7 steps): 12 s on 16 vCPUs (AMD EPYC).", "Our DFT code, PBEsol+U single point with band energies, 2 runs (18 atoms, 200 k-points, spin-polarised): 16 s (bands at 31 k-points) and 20 s (bands at 103 k-points) on 16 vCPUs (AMD EPYC).", "Our DFT code, PBEsol+U DFPT permittivity and Born charges with their ground state (18 atoms, 100 k-points, further k-points of its own for the field's response, spin-polarised): 41 s on 16 vCPUs (AMD EPYC).", "phonopy, phonon spectrum and thermal properties from given force constants (9 atoms): 4 s on 4 vCPUs (AMD EPYC).", "phonopy, phonon density of states from given force constants (9 atoms): 2 s on 4 vCPUs (AMD EPYC).", "phonopy, phonon dispersion from given force constants (9 atoms): 1 s on 4 vCPUs (AMD EPYC).", "Together these used 11 vCPU-hours."]}}